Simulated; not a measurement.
{"formula": "MgFeP", "space_group": "Pnma", "property": "magnetic ground state among collinear orders", "method": {"name": "r²SCAN", "program": "dft", "known_error": "On metals of V to Ni other than oxides and halides in our tests, it told rightly whether a magnet has a net moment or is an antiferromagnet in 82 of 96, made strong magnets' net moments 14% too large on average, and gave moments to 13 of 22 that have no magnetic order. Its competing phases and elements may have used any of our builds. Put on one zero, their energies agreed within 0.13 meV per atom in nine of ten, but about one magnetic run in fifty ended in another state."}, "notes": ["The moments are spins alone, and a site's is that within a sphere whose radius is about 0.4 of its atom's shortest bond.", "r²SCAN puts the magnetic metals Cr, Fe and Co too low in energy beside many of their compounds, so one that has been made can seem unstable, most of all where that element is among its competing phases.", "Plain r²SCAN's moments in the antiferromagnetic metals that we tested were about right where the measured ones are large, but 1 to 2 μB too high where those are about 2 μB or less. Plain r²SCAN also gives moments, small or large, to many metals that have no magnetic order."], "caution": "Some of these results are doubtful; see the notes after them.", "structure": {"cell": {"a": 6.497, "b": 3.694, "c": 7.144}, "sites": [["Mg", "4c", 0.0343, 0.25, 0.1736], ["Fe", "4c", 0.1172, 0.25, 0.5554], ["P", "4c", 0.2586, 0.25, 0.8693]], "relaxed_in": "r²SCAN", "starting_structure": "a calculated one from the Open Quantum Materials Database"}, "values": {"magnetic_order": "antiferromagnetic", "kind_of_order_is_decided_in_this_method": true, "net_moment_μB_per_formula_unit": 0.0, "site_moments_μB": {"Fe": [2.58, -2.58]}, "list_of_orders": [{"order": "the ground state's order (spins opposed in none of the Fe–Fe pairs at 2.52 Å and all at 4.28 Å)", "energy_meV_per_magnetic_atom": -86}, {"order": "parallel spins", "energy_meV_per_magnetic_atom": 0}, {"order": "spins opposed in half of the Fe–Fe pairs at 2.52 Å and all at 4.28 Å", "energy_meV_per_magnetic_atom": 112}, {"order": "spins opposed in half of the Fe–Fe pairs at 2.52 Å and none at 4.28 Å", "energy_meV_per_magnetic_atom": 156}, {"order": "spins opposed in all of the Fe–Fe pairs at 2.52 Å and all at 4.28 Å", "energy_meV_per_magnetic_atom": 184}]}, "ground_state": {"method": "r²SCAN", "program": "dft", "energy_above_hull_meV_per_atom": 103}, "notes_on_the_results": {"notes": ["By their coarse meshes of k-points, the list's energies can be several meV off.", "Another structure of this formula, one from OQMD in space group P4/nmm, lies 56 meV per atom below the crystal.", "Spins are parallel out to 3.69 Å, and opposed in all of the Fe–Fe pairs at 4.28 Å and in all at 4.38 Å. The spins form (100) layers 1.5 to 1.7 Å apart, two up and two down.", "This is the lowest state found from 30 collinear starts. The list's distances and energies, per Fe, are from rougher runs with fewer k-points, on one structure close to the final one. With the two compared states relaxed and with the full k-points, this state lies 66 meV per Fe below parallel spins. The list leaves out further states, from +188 up."]}}